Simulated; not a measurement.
{"formula": "Ti4NiZn5", "space_group": "P4/mmm", "property": "magnetic moments under pressure", "method": {"name": "r²SCAN, from cells of slightly less and more volume with the shape and atoms relaxed, at 0 K", "program": "dft", "known_error": "In our tests of r²SCAN on three strongly magnetic metals, the net moment's fall with pressure was within 12% of the measured one in two of them, but three times too small in YFe₂, and in 29 crystals whose d ln m/d ln V was 1 or more, another meta-GGA found no magnetic order in half, and typically differed by a factor of two in the rest."}, "notes": ["The remaining notes are on the crystal's structure and ground state.", "r²SCAN can give a metal moments that are too large, or that the real one lacks, and can choose the wrong order."], "caution": "The crystal's structure or ground state is in some doubt; see the notes after the results.", "structure": {"cell": {"a": 2.833, "c": 18.203}, "sites": [["Ti", "2g", 0, 0, 0.1835], ["Ti", "2g", 0, 0, 0.3946], ["Ni", "1a", 0, 0, 0], ["Zn", "1d", 0.5, 0.5, 0.5], ["Zn", "2h", 0.5, 0.5, 0.0789], ["Zn", "2h", 0.5, 0.5, 0.2891]], "relaxed_in": "r²SCAN", "starting_structure": "a calculated one from the Alexandria database"}, "values": {"log_moment_slope_with_log_volume": 0.96, "hydrostatic_bulk_modulus_GPa": 122}, "ground_state": {"method": "r²SCAN", "program": "dft", "energy_above_hull_meV_per_atom": 64, "magnetic_order": "ferrimagnetic", "kind_of_order_is_decided_in_this_method": false}, "notes_on_the_results": {"notes": ["With 2% less and more volume (steps of 0.02 in ln V), and the shape and atoms relaxed, in the same magnetic order, the pressure changes by +2.54 and −2.33 GPa, which is a bulk modulus of 122 GPa. Each 1% of volume changes a by 0.36% and c by 0.29%.", "The integral of the spin density's size, which is 0.41 μB per atom, changes by −1.90% when squeezed and by +1.93% when stretched, so d ln m/d ln V is 0.96. The net moment changes by +0.008 and −0.011 μB per formula unit.", "The remaining notes are on the crystal's structure and ground state.", "The crystal's relaxation moved far from the starting structure.", "The magnetic order is undecided, since the lowest states are too close to rank with confidence. Its opposed Ti moments are equal, as in an antiferromagnet, and it counts as ferrimagnetic only because no symmetry relates their sites."]}, "run_times": {"this_property": ["r²SCAN relaxation in a fixed cell, 5 runs (10 atoms, 576 k-points, spin-polarised): from 20 s (1 step) to 48 s (3 steps) on 16 vCPUs (Intel Xeon), summing to 2.6 min."]}}